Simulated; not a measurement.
{"material": "amorphous Si₂Y₂O₇ on 4H-SiC", "family": "amorphous insulators on GaN and silicon carbide", "design": {"channel": "4H-SiC", "host": "Y", "guest": "Si", "share": 0.5, "nitrogen": 0}, "what": "one periodic stack of amorphous Si₂Y₂O₇ and 4H-SiC(0001), with two interfaces", "formula": "Y18C120H24O75Si138", "method": "Quenched from the melt with the learned potential PET-MAD, and partly relaxed in r²SCAN with the channel's inner planes held. The barriers use this stack's line-up, HSE06 edges for the channel, and dielectric-dependent PBE0 edges for the vibrating glass. The channel is two mirrored halves, whose backs are capped with hydrogen and face each other across a gap.", "check_against_measurements": {"summary": "Barriers for holes were compared with 18 photoemission values from three groups, mostly of simple oxides on GaN. A change of insulator within one group's values was 0.63 eV off, against 1.03 eV for predicting no change, but among the metal oxides alone it was hardly better than predicting no change. Barriers for electrons failed the same check (1.6 eV off, no better than no change), and oxynitrides, the interface's own dipole and the other properties are unchecked.", "properties": {"barrier for holes": {"bar": "missed, with an error in a change of 0.63 eV, where 0.5 was allowed and predicting no change gives 1.03", "least_change_taken_as_resolved": "0.65 eV"}}, "failed": {"barrier for electrons": "an error in a change of 1.63 eV, against a bar of 0.50 and 1.60 for predicting no change"}}, "known_limit": "Against 12 measured cases on GaN and SiC, ten of this method's conduction edges were within about 0.8 eV, as often high as low. MgO's was about 3 eV too low, and that of an oxide of Al and Ti 1.5 eV too high. So a change in the barrier for electrons between insulators was no better than predicting none.", "caveats": ["By our own rule, a cell is partly crystallised if its cations' strongest Bragg peak is over half a perfect crystal's. Glassy ones have 0.15 to 0.4 of it, and some lie between.", "The hybrid's gaps of these glasses can miss those of real films by about 2 eV either way. Silica's is 9.9 eV against a measured 8.9 (Afanas'ev and Stesmans, 2000), and MgO's barriers on GaN are 2.3 eV for holes and 0.1 for electrons, against a measured 1.2 and 2.8 (Supardan and colleagues, 2019)."], "against_photoemission": "This very pair wasn't compared. In the check's SiO₂ on 4H-SiC, the insulator's conduction edge over the channel's valence edge is 0.13 eV above one group's measured value, and the barrier for holes is 0.88 eV above one group's measured value. This design may miss by another amount.", "quench_ps": 13.8, "partly_crystallised": false, "strongest_bragg_peak_of_the_cations": 0.184, "barriers_ev": {"electrons": 1.352, "holes": 2.807}, "r2scan_gap_at_one_k_point_ev": 2.698, "largest_force_left_ev_angstrom": 0.123, "structure_from_learned_potential": {"lattice_angstrom": [[9.228, 5.328, 0.0], [-9.228, 5.328, 0.0], [0.0, 0.0, 44.389]], "sites_fractional": [["Si", 0.0033, 0.5059, 0.6195], ["Si", 0.1656, 0.8384, 0.6175], ["Si", 0.9988, 0.0035, 0.6146], ["Si", 0.1642, 0.3358, 0.6195], ["Si", 0.3362, 0.6705, 0.6205], ["Si", 0.3322, 0.165, 0.6178], ["Si", 0.4961, 0.4981, 0.6176], ["Si", 0.6682, 0.8353, 0.6135], ["Si", 0.5044, 0.0008, 0.6186], ["Si", 0.6631, 0.3326, 0.6182], ["Si", 0.8326, 0.6706, 0.6161], ["Si", 0.8311, 0.168, 0.6173], ["C", 0.1696, 0.6721, 0.605], ["C", 0.3348, 0.0006, 0.6038], ["C", 0.1676, 0.17, 0.604], ["C", 0.3312, 0.5023, 0.6045], ["C", 0.4995, 0.8332, 0.6034], ["C", 0.4968, 0.3321, 0.6035], ["C", 0.6645, 0.6648, 0.6023], ["C", 0.8336, 0.0035, 0.6012], ["C", 0.6655, 0.1687, 0.6031], ["C", 0.8333, 0.5024, 0.6049], ["C", 0.9997, 0.8353, 0.6023], ["C", 0.9999, 0.3371, 0.604], ["Si", 0.1676, 0.6676, 0.5615], ["Si", 0.3339, 0.0001, 0.561], ["Si", 0.1673, 0.168, 0.5608], ["Si", 0.3324, 0.5006, 0.5615], ["Si", 0.4991, 0.8329, 0.5607], ["Si", 0.499, 0.3326, 0.5609], ["Si", 0.6659, 0.6656, 0.56], ["Si", 0.8335, 0.0012, 0.5596], ["Si", 0.6663, 0.167, 0.5609], ["Si", 0.8334, 0.5, 0.5613], ["Si", 0.0001, 0.8333, 0.56], ["Si", 0.0002, 0.3344, 0.5613], ["C", 0.1667, 0.5, 0.5466], ["C", 0.3333, 0.8333, 0.5466], ["C", 0.1667, 1.0, 0.5466], ["C", 0.3333, 0.3333, 0.5466], ["C", 0.5, 0.6667, 0.5466], ["C", 0.5, 0.1667, 0.5466], ["C", 0.6667, 0.5, 0.5466], ["C", 0.8333, 0.8333, 0.5466], ["C", 0.6667, 1.0, 0.5466], ["C", 0.8333, 0.3333, 0.5466], ["C", 0.0, 0.6667, 0.5466], ["C", 0.0, 0.1667, 0.5466], ["Si", 0.1667, 0.5, 0.5039], ["Si", 0.3333, 0.8333, 0.5039], ["Si", 0.1667, 1.0, 0.5039], ["Si", 0.3333, 0.3333, 0.5039], ["Si", 0.5, 0.6667, 0.5039], ["Si", 0.5, 0.1667, 0.5039], ["Si", 0.6667, 0.5, 0.5039], ["Si", 0.8333, 0.8333, 0.5039], ["Si", 0.6667, 1.0, 0.5039], ["Si", 0.8333, 0.3333, 0.5039], ["Si", 0.0, 0.6667, 0.5039], ["Si", 0.0, 0.1667, 0.5039], ["C", 0.1667, 0.6667, 0.4897], ["C", 0.3333, 0.0, 0.4897], ["C", 0.1667, 0.1667, 0.4897], ["C", 0.3333, 0.5, 0.4897], ["C", 0.5, 0.8333, 0.4897], ["C", 0.5, 0.3333, 0.4897], ["C", 0.6667, 0.6667, 0.4897], ["C", 0.8333, 0.0, 0.4897], ["C", 0.6667, 0.1667, 0.4897], ["C", 0.8333, 0.5, 0.4897], ["C", 0.0, 0.8333, 0.4897], ["C", 0.0, 0.3333, 0.4897], ["Si", 0.1667, 0.6667, 0.4472], ["Si", 0.3333, 0.0, 0.4472], ["Si", 0.1667, 0.1667, 0.4472], ["Si", 0.3333, 0.5, 0.4472], ["Si", 0.5, 0.8333, 0.4472], ["Si", 0.5, 0.3333, 0.4472], ["Si", 0.6667, 0.6667, 0.4472], ["Si", 0.8333, 0.0, 0.4472], ["Si", 0.6667, 0.1667, 0.4472], ["Si", 0.8333, 0.5, 0.4472], ["Si", 0.0, 0.8333, 0.4472], ["Si", 0.0, 0.3333, 0.4472], ["C", 1.0, 0.5, 0.4331], ["C", 0.1667, 0.8333, 0.4331], ["C", 0.0, 0.0, 0.4331], ["C", 0.1667, 0.3333, 0.4331], ["C", 0.3333, 0.6667, 0.4331], ["C", 0.3333, 0.1667, 0.4331], ["C", 0.5, 0.5, 0.4331], ["C", 0.6667, 0.8333, 0.4331], ["C", 0.5, 1.0, 0.4331], ["C", 0.6667, 0.3333, 0.4331], ["C", 0.8333, 0.6667, 0.4331], ["C", 0.8333, 0.1667, 0.4331], ["Si", 1.0, 0.5, 0.3905], ["Si", 0.1667, 0.8333, 0.3905], ["Si", 0.0, 0.0, 0.3905], ["Si", 0.1667, 0.3333, 0.3905], ["Si", 0.3333, 0.6667, 0.3905], ["Si", 0.3333, 0.1667, 0.3905], ["Si", 0.5, 0.5, 0.3905], ["Si", 0.6667, 0.8333, 0.3905], ["Si", 0.5, 1.0, 0.3905], ["Si", 0.6667, 0.3333, 0.3905], ["Si", 0.8333, 0.6667, 0.3905], ["Si", 0.8333, 0.1667, 0.3905], ["C", 0.1667, 0.6667, 0.3763], ["C", 0.3333, 0.0, 0.3763], ["C", 0.1667, 0.1667, 0.3763], ["C", 0.3333, 0.5, 0.3763], ["C", 0.5, 0.8333, 0.3763], ["C", 0.5, 0.3333, 0.3763], ["C", 0.6667, 0.6667, 0.3763], ["C", 0.8333, 0.0, 0.3763], ["C", 0.6667, 0.1667, 0.3763], ["C", 0.8333, 0.5, 0.3763], ["C", 0.0, 0.8333, 0.3763], ["C", 0.0, 0.3333, 0.3763], ["H", 0.1667, 0.6667, 0.3522], ["H", 0.3333, 0.0, 0.3522], ["H", 0.1667, 0.1667, 0.3522], ["H", 0.3333, 0.5, 0.3522], ["H", 0.5, 0.8333, 0.3522], ["H", 0.5, 0.3333, 0.3522], ["H", 0.6667, 0.6667, 0.3522], ["H", 0.8333, 0.0, 0.3522], ["H", 0.6667, 0.1667, 0.3522], ["H", 0.8333, 0.5, 0.3522], ["H", 0.0, 0.8333, 0.3522], ["H", 0.0, 0.3333, 0.3522], ["Si", 0.9999, 0.5003, 0.0006], ["Si", 0.1673, 0.8364, 0.0002], ["Si", 0.999, 0.9965, 0.0016], ["Si", 0.1658, 0.3394, 0.9982], ["Si", 0.3378, 0.6712, 0.9997], ["Si", 0.3394, 0.1692, 0.0011], ["Si", 0.5025, 0.5029, 0.9996], ["Si", 0.6691, 0.8359, 0.9997], ["Si", 0.4988, 0.9978, 0.9993], ["Si", 0.6682, 0.338, 0.9995], ["Si", 0.8335, 0.6667, 0.0022], ["Si", 0.8268, 0.1607, 0.9989], ["C", 0.1678, 0.6689, 0.0136], ["C", 0.3334, 0.0, 0.0145], ["C", 0.168, 0.1699, 0.0121], ["C", 0.3346, 0.5008, 0.0131], ["C", 0.5038, 0.8352, 0.0146], ["C", 0.5027, 0.3373, 0.0145], ["C", 0.6669, 0.669, 0.0143], ["C", 0.8342, 0.0005, 0.0144], ["C", 0.6653, 0.1689, 0.0128], ["C", 0.8344, 0.5002, 0.0148], ["C", 0.0007, 0.832, 0.0153], ["C", 0.9965, 0.3303, 0.0132], ["Si", 0.1669, 0.6673, 0.0565], ["Si", 0.3334, 0.9997, 0.0568], ["Si", 0.167, 0.1679, 0.0561], ["Si", 0.3337, 0.5, 0.0562], ["Si", 0.5009, 0.8337, 0.0567], ["Si", 0.5008, 0.3343, 0.0569], ["Si", 0.6661, 0.6673, 0.0569], ["Si", 0.833, 0.0001, 0.0569], ["Si", 0.6665, 0.1673, 0.0561], ["Si", 0.8335, 0.4996, 0.0571], ["Si", 0.0003, 0.8328, 0.0574], ["Si", 0.9991, 0.3322, 0.0563], ["C", 0.1667, 0.5, 0.0708], ["C", 0.3333, 0.8333, 0.0708], ["C", 0.1667, 1.0, 0.0708], ["C", 0.3333, 0.3333, 0.0708], ["C", 0.5, 0.6667, 0.0708], ["C", 0.5, 0.1667, 0.0708], ["C", 0.6667, 0.5, 0.0708], ["C", 0.8333, 0.8333, 0.0708], ["C", 0.6667, 1.0, 0.0708], ["C", 0.8333, 0.3333, 0.0708], ["C", 0.0, 0.6667, 0.0708], ["C", 0.0, 0.1667, 0.0708], ["Si", 0.1667, 0.5, 0.1134], ["Si", 0.3333, 0.8333, 0.1134], ["Si", 0.1667, 1.0, 0.1134], ["Si", 0.3333, 0.3333, 0.1134], ["Si", 0.5, 0.6667, 0.1134], ["Si", 0.5, 0.1667, 0.1134], ["Si", 0.6667, 0.5, 0.1134], ["Si", 0.8333, 0.8333, 0.1134], ["Si", 0.6667, 1.0, 0.1134], ["Si", 0.8333, 0.3333, 0.1134], ["Si", 0.0, 0.6667, 0.1134], ["Si", 0.0, 0.1667, 0.1134], ["C", 0.1667, 0.6667, 0.1277], ["C", 0.3333, 0.0, 0.1277], ["C", 0.1667, 0.1667, 0.1277], ["C", 0.3333, 0.5, 0.1277], ["C", 0.5, 0.8333, 0.1277], ["C", 0.5, 0.3333, 0.1277], ["C", 0.6667, 0.6667, 0.1277], ["C", 0.8333, 0.0, 0.1277], ["C", 0.6667, 0.1667, 0.1277], ["C", 0.8333, 0.5, 0.1277], ["C", 0.0, 0.8333, 0.1277], ["C", 0.0, 0.3333, 0.1277], ["Si", 0.1667, 0.6667, 0.1702], ["Si", 0.3333, 0.0, 0.1702], ["Si", 0.1667, 0.1667, 0.1702], ["Si", 0.3333, 0.5, 0.1702], ["Si", 0.5, 0.8333, 0.1702], ["Si", 0.5, 0.3333, 0.1702], ["Si", 0.6667, 0.6667, 0.1702], ["Si", 0.8333, 0.0, 0.1702], ["Si", 0.6667, 0.1667, 0.1702], ["Si", 0.8333, 0.5, 0.1702], ["Si", 0.0, 0.8333, 0.1702], ["Si", 0.0, 0.3333, 0.1702], ["C", 1.0, 0.5, 0.1842], ["C", 0.1667, 0.8333, 0.1842], ["C", 0.0, 0.0, 0.1842], ["C", 0.1667, 0.3333, 0.1842], ["C", 0.3333, 0.6667, 0.1842], ["C", 0.3333, 0.1667, 0.1842], ["C", 0.5, 0.5, 0.1842], ["C", 0.6667, 0.8333, 0.1842], ["C", 0.5, 1.0, 0.1842], ["C", 0.6667, 0.3333, 0.1842], ["C", 0.8333, 0.6667, 0.1842], ["C", 0.8333, 0.1667, 0.1842], ["Si", 1.0, 0.5, 0.2269], ["Si", 0.1667, 0.8333, 0.2269], ["Si", 0.0, 0.0, 0.2269], ["Si", 0.1667, 0.3333, 0.2269], ["Si", 0.3333, 0.6667, 0.2269], ["Si", 0.3333, 0.1667, 0.2269], ["Si", 0.5, 0.5, 0.2269], ["Si", 0.6667, 0.8333, 0.2269], ["Si", 0.5, 1.0, 0.2269], ["Si", 0.6667, 0.3333, 0.2269], ["Si", 0.8333, 0.6667, 0.2269], ["Si", 0.8333, 0.1667, 0.2269], ["C", 0.1667, 0.6667, 0.2411], ["C", 0.3333, 0.0, 0.2411], ["C", 0.1667, 0.1667, 0.2411], ["C", 0.3333, 0.5, 0.2411], ["C", 0.5, 0.8333, 0.2411], ["C", 0.5, 0.3333, 0.2411], ["C", 0.6667, 0.6667, 0.2411], ["C", 0.8333, 0.0, 0.2411], ["C", 0.6667, 0.1667, 0.2411], ["C", 0.8333, 0.5, 0.2411], ["C", 0.0, 0.8333, 0.2411], ["C", 0.0, 0.3333, 0.2411], ["H", 0.1667, 0.6667, 0.2652], ["H", 0.3333, 0.0, 0.2652], ["H", 0.1667, 0.1667, 0.2652], ["H", 0.3333, 0.5, 0.2652], ["H", 0.5, 0.8333, 0.2652], ["H", 0.5, 0.3333, 0.2652], ["H", 0.6667, 0.6667, 0.2652], ["H", 0.8333, 0.0, 0.2652], ["H", 0.6667, 0.1667, 0.2652], ["H", 0.8333, 0.5, 0.2652], ["H", 0.0, 0.8333, 0.2652], ["H", 0.0, 0.3333, 0.2652], ["O", 0.4142, 0.8666, 0.7848], ["O", 0.8378, 0.1558, 0.8739], ["Si", 0.4035, 0.7399, 0.7624], ["Si", 0.8746, 0.5208, 0.732], ["O", 0.7229, 0.0533, 0.7719], ["Si", 0.1616, 0.8551, 0.8392], ["O", 0.1606, 0.3653, 0.9613], ["Y", 0.0702, 0.0242, 0.7987], ["O", 0.4831, 0.3653, 0.8545], ["O", 0.6212, 0.935, 0.9118], ["O", 0.836, 0.968, 0.8144], ["Y", 0.0978, 0.3966, 0.7562], ["O", 0.8013, 0.4049, 0.7046], ["O", 0.8265, 0.1613, 0.6533], ["O", 0.1331, 0.0313, 0.7016], ["O", 0.802, 0.1289, 0.9621], ["O", 0.9833, 0.9873, 0.6516], ["O", 0.8889, 0.2412, 0.7321], ["O", 0.388, 0.0448, 0.9106], ["Y", 0.5185, 0.0377, 0.814], ["O", 0.3492, 0.4993, 0.85], ["O", 0.6839, 0.5456, 0.9131], ["O", 0.0901, 0.8087, 0.8058], ["O", 0.0168, 0.5213, 0.6561], ["O", 0.1458, 0.7236, 0.8591], ["Si", 0.8399, 0.8532, 0.6658], ["O", 0.667, 0.747, 0.873], ["Si", 0.7215, 0.1379, 0.7409], ["Si", 0.8453, 0.1075, 0.7985], ["Y", 0.8593, 0.7173, 0.879], ["O", 0.1688, 0.0562, 0.9232], ["O", 0.6758, 0.2736, 0.8609], ["O", 0.8303, 0.6983, 0.6541], ["Si", 0.1387, 0.0992, 0.735], ["O", 0.8097, 0.8579, 0.7001], ["O", 0.9948, 0.6746, 0.7185], ["O", 0.5647, 0.8976, 0.8473], ["Y", 0.5486, 0.1605, 0.6911], ["Y", 0.1764, 0.5434, 0.8684], ["O", 0.774, 0.1831, 0.8196], ["O", 0.3198, 0.0014, 0.8386], ["O", 0.9877, 0.9651, 0.9655], ["Y", 0.472, 0.5135, 0.8971], ["O", 0.567, 0.7535, 0.7679], ["Si", 0.2292, 0.0015, 0.6777], ["Si", 0.3475, 0.1472, 0.9297], ["O", 0.3212, 0.1435, 0.6555], ["O", 0.3478, 0.6815, 0.658], ["Si", 0.0859, 0.4422, 0.9409], ["Y", 0.4972, 0.3169, 0.7593], ["Si", 0.5778, 0.8365, 0.8797], ["Y", 0.8939, 0.6001, 0.7983], ["Y", 0.5468, 0.8233, 0.69], ["O", 0.5497, 0.6241, 0.7083], ["Y", 0.6251, 0.7388, 0.814], ["Y", 0.9596, 0.3253, 0.6844], ["Si", 0.3754, 0.3911, 0.8281], ["O", 0.4771, 0.4742, 0.8001], ["Y", 0.6619, 0.5089, 0.6871], ["O", 0.7369, 0.5397, 0.745], ["Si", 0.6289, 0.3699, 0.84], ["O", 0.1547, 0.854, 0.6554], ["O", 0.3884, 0.293, 0.9107], ["O", 0.0117, 0.2142, 0.7906], ["O", 0.5144, 0.9958, 0.6548], ["O", 0.8885, 0.0332, 0.9178], ["O", 0.1149, 0.2354, 0.8822], ["O", 0.6836, 0.8485, 0.9621], ["O", 0.0006, 0.4938, 0.9637], ["O", 0.0572, 0.9154, 0.8546], ["O", 0.9761, 0.7878, 0.9176], ["Si", 0.7469, 0.9886, 0.9395], ["O", 0.3636, 0.1757, 0.965], ["O", 0.6499, 0.3321, 0.6547], ["O", 0.9723, 0.3154, 0.9185], ["O", 0.4205, 0.7067, 0.8917], ["O", 0.9633, 0.4215, 0.8477], ["O", 0.6119, 0.2011, 0.7472], ["O", 0.3306, 0.9657, 0.6984], ["O", 0.6477, 0.0339, 0.7121], ["O", 0.2814, 0.5837, 0.7749], ["O", 0.178, 0.5694, 0.9169], ["O", 0.9387, 0.4853, 0.7626], ["O", 0.3805, 0.7618, 0.7268], ["O", 0.5892, 0.2929, 0.8073], ["Si", 0.681, 0.5168, 0.949], ["Y", 0.246, 0.1321, 0.872], ["O", 0.2442, 0.2266, 0.8254], ["O", 0.7596, 0.5387, 0.8414], ["O", 0.4918, 0.9845, 0.9635], ["O", 0.1734, 0.2644, 0.7284], ["O", 0.6914, 0.8402, 0.6505], ["Y", 0.186, 0.6999, 0.6938], ["Si", 0.0639, 0.9076, 0.942], ["Si", 0.9634, 0.1844, 0.8984], ["O", 0.6727, 0.3689, 0.9624], ["O", 0.1623, 0.8529, 0.9622], ["O", 0.4941, 0.4916, 0.6541], ["O", 0.8197, 0.6523, 0.9653], ["O", 0.7978, 0.7277, 0.7923], ["Si", 0.8229, 0.2672, 0.8521], ["O", 0.9871, 0.9832, 0.7522], ["O", 0.4763, 0.3242, 0.7098], ["O", 0.26, 0.1257, 0.7616], ["Y", 0.3271, 0.4301, 0.6931], ["Y", 0.3616, 0.8291, 0.9298], ["Y", 0.756, 0.7641, 0.7447], ["O", 0.1599, 0.3345, 0.6563], ["O", 0.1555, 0.4902, 0.7093], ["O", 0.5302, 0.5107, 0.962], ["O", 0.3407, 0.677, 0.9639]]}, "structure_after_r2scan": {"lattice_angstrom": [[9.228, 5.328, 0.0], [-9.228, 5.328, 0.0], [0.0, 0.0, 44.389]], "sites_fractional": [["Si", 0.0028, 0.5045, 0.6194], ["Si", 0.1651, 0.8367, 0.6171], ["Si", 0.9978, 0.0015, 0.6147], ["Si", 0.1639, 0.334, 0.6192], ["Si", 0.3355, 0.6689, 0.6202], ["Si", 0.332, 0.1632, 0.6174], ["Si", 0.4956, 0.4966, 0.6174], ["Si", 0.6681, 0.8342, 0.6138], ["Si", 0.5039, 0.9996, 0.6181], ["Si", 0.6628, 0.3316, 0.6179], ["Si", 0.8321, 0.6688, 0.6158], ["Si", 0.8303, 0.167, 0.6172], ["C", 0.1689, 0.6706, 0.6049], ["C", 0.3342, 0.9991, 0.6036], ["C", 0.167, 0.168, 0.604], ["C", 0.3308, 0.5009, 0.6044], ["C", 0.4996, 0.832, 0.6034], ["C", 0.4965, 0.3309, 0.6033], ["C", 0.664, 0.6639, 0.6023], ["C", 0.8331, 0.0023, 0.6014], ["C", 0.6652, 0.1678, 0.6029], ["C", 0.8331, 0.5011, 0.6047], ["C", 0.9993, 0.834, 0.6022], ["C", 0.9995, 0.3358, 0.604], ["Si", 0.1675, 0.6673, 0.5615], ["Si", 0.3339, 0.9998, 0.5609], ["Si", 0.167, 0.1675, 0.5609], ["Si", 0.3325, 0.5004, 0.5615], ["Si", 0.4993, 0.8327, 0.5608], ["Si", 0.4989, 0.3323, 0.5609], ["Si", 0.6657, 0.6654, 0.5602], ["Si", 0.8334, 0.001, 0.5598], ["Si", 0.6662, 0.1669, 0.5608], ["Si", 0.8333, 0.4998, 0.5613], ["Si", 1.0, 0.833, 0.5601], ["Si", 0.0001, 0.3342, 0.5614], ["C", 0.1667, 0.5, 0.5466], ["C", 0.3333, 0.8333, 0.5466], ["C", 0.1667, 1.0, 0.5466], ["C", 0.3333, 0.3333, 0.5466], ["C", 0.5, 0.6667, 0.5466], ["C", 0.5, 0.1667, 0.5466], ["C", 0.6667, 0.5, 0.5466], ["C", 0.8333, 0.8333, 0.5466], ["C", 0.6667, 1.0, 0.5466], ["C", 0.8333, 0.3333, 0.5466], ["C", 0.0, 0.6667, 0.5466], ["C", 0.0, 0.1667, 0.5466], ["Si", 0.1667, 0.5, 0.5039], ["Si", 0.3333, 0.8333, 0.5039], ["Si", 0.1667, 1.0, 0.5039], ["Si", 0.3333, 0.3333, 0.5039], ["Si", 0.5, 0.6667, 0.5039], ["Si", 0.5, 0.1667, 0.5039], ["Si", 0.6667, 0.5, 0.5039], ["Si", 0.8333, 0.8333, 0.5039], ["Si", 0.6667, 1.0, 0.5039], ["Si", 0.8333, 0.3333, 0.5039], ["Si", 0.0, 0.6667, 0.5039], ["Si", 0.0, 0.1667, 0.5039], ["C", 0.1667, 0.6667, 0.4897], ["C", 0.3333, 0.0, 0.4897], ["C", 0.1667, 0.1667, 0.4897], ["C", 0.3333, 0.5, 0.4897], ["C", 0.5, 0.8333, 0.4897], ["C", 0.5, 0.3333, 0.4897], ["C", 0.6667, 0.6667, 0.4897], ["C", 0.8333, 0.0, 0.4897], ["C", 0.6667, 0.1667, 0.4897], ["C", 0.8333, 0.5, 0.4897], ["C", 0.0, 0.8333, 0.4897], ["C", 0.0, 0.3333, 0.4897], ["Si", 0.1667, 0.6667, 0.4472], ["Si", 0.3333, 0.0, 0.4472], ["Si", 0.1667, 0.1667, 0.4472], ["Si", 0.3333, 0.5, 0.4472], ["Si", 0.5, 0.8333, 0.4472], ["Si", 0.5, 0.3333, 0.4472], ["Si", 0.6667, 0.6667, 0.4472], ["Si", 0.8333, 0.0, 0.4472], ["Si", 0.6667, 0.1667, 0.4472], ["Si", 0.8333, 0.5, 0.4472], ["Si", 0.0, 0.8333, 0.4472], ["Si", 0.0, 0.3333, 0.4472], ["C", 1.0, 0.5, 0.4331], ["C", 0.1667, 0.8333, 0.4331], ["C", 0.0, 0.0, 0.4331], ["C", 0.1667, 0.3333, 0.4331], ["C", 0.3333, 0.6667, 0.4331], ["C", 0.3333, 0.1667, 0.4331], ["C", 0.5, 0.5, 0.4331], ["C", 0.6667, 0.8333, 0.4331], ["C", 0.5, 1.0, 0.4331], ["C", 0.6667, 0.3333, 0.4331], ["C", 0.8333, 0.6667, 0.4331], ["C", 0.8333, 0.1667, 0.4331], ["Si", 1.0, 0.5, 0.3905], ["Si", 0.1667, 0.8333, 0.3905], ["Si", 0.0, 0.0, 0.3905], ["Si", 0.1667, 0.3333, 0.3905], ["Si", 0.3333, 0.6667, 0.3905], ["Si", 0.3333, 0.1667, 0.3905], ["Si", 0.5, 0.5, 0.3905], ["Si", 0.6667, 0.8333, 0.3905], ["Si", 0.5, 1.0, 0.3905], ["Si", 0.6667, 0.3333, 0.3905], ["Si", 0.8333, 0.6667, 0.3905], ["Si", 0.8333, 0.1667, 0.3905], ["C", 0.1667, 0.6667, 0.3763], ["C", 0.3333, 0.0, 0.3763], ["C", 0.1667, 0.1667, 0.3763], ["C", 0.3333, 0.5, 0.3763], ["C", 0.5, 0.8333, 0.3763], ["C", 0.5, 0.3333, 0.3763], ["C", 0.6667, 0.6667, 0.3763], ["C", 0.8333, 0.0, 0.3763], ["C", 0.6667, 0.1667, 0.3763], ["C", 0.8333, 0.5, 0.3763], ["C", 0.0, 0.8333, 0.3763], ["C", 0.0, 0.3333, 0.3763], ["H", 0.1667, 0.6667, 0.3522], ["H", 0.3333, 0.0, 0.3522], ["H", 0.1667, 0.1667, 0.3522], ["H", 0.3333, 0.5, 0.3522], ["H", 0.5, 0.8333, 0.3522], ["H", 0.5, 0.3333, 0.3522], ["H", 0.6667, 0.6667, 0.3522], ["H", 0.8333, 0.0, 0.3522], ["H", 0.6667, 0.1667, 0.3522], ["H", 0.8333, 0.5, 0.3522], ["H", 0.0, 0.8333, 0.3522], ["H", 0.0, 0.3333, 0.3522], ["Si", 0.9998, 0.4988, 0.0004], ["Si", 0.1671, 0.8347, 0.0007], ["Si", 0.9985, 0.9943, 0.0013], ["Si", 0.165, 0.3371, 0.9981], ["Si", 0.3367, 0.6688, 0.9997], ["Si", 0.3388, 0.1671, 0.0013], ["Si", 0.5019, 0.5007, 0.9997], ["Si", 0.6686, 0.8339, 0.9998], ["Si", 0.4986, 0.996, 0.9993], ["Si", 0.6678, 0.3356, 0.9997], ["Si", 0.833, 0.6647, 0.0022], ["Si", 0.8269, 0.159, 0.999], ["C", 0.1672, 0.6671, 0.0136], ["C", 0.3336, 0.9987, 0.0147], ["C", 0.1675, 0.168, 0.0119], ["C", 0.334, 0.4989, 0.013], ["C", 0.5031, 0.8331, 0.0145], ["C", 0.5021, 0.3354, 0.0146], ["C", 0.6664, 0.6673, 0.0143], ["C", 0.8344, 0.999, 0.0143], ["C", 0.6653, 0.167, 0.0128], ["C", 0.8346, 0.4988, 0.0148], ["C", 0.0002, 0.8303, 0.0154], ["C", 0.9962, 0.3289, 0.0131], ["Si", 0.1668, 0.6671, 0.0565], ["Si", 0.3335, 0.9993, 0.0569], ["Si", 0.1668, 0.1675, 0.056], ["Si", 0.3337, 0.4996, 0.0561], ["Si", 0.5007, 0.8332, 0.0566], ["Si", 0.5006, 0.334, 0.0569], ["Si", 0.6659, 0.667, 0.0568], ["Si", 0.8332, 0.9998, 0.0568], ["Si", 0.6664, 0.167, 0.0561], ["Si", 0.8337, 0.4994, 0.057], ["Si", 0.0, 0.8323, 0.0574], ["Si", 0.9989, 0.3319, 0.0562], ["C", 0.1667, 0.5, 0.0708], ["C", 0.3333, 0.8333, 0.0708], ["C", 0.1667, 1.0, 0.0708], ["C", 0.3333, 0.3333, 0.0708], ["C", 0.5, 0.6667, 0.0708], ["C", 0.5, 0.1667, 0.0708], ["C", 0.6667, 0.5, 0.0708], ["C", 0.8333, 0.8333, 0.0708], ["C", 0.6667, 1.0, 0.0708], ["C", 0.8333, 0.3333, 0.0708], ["C", 0.0, 0.6667, 0.0708], ["C", 0.0, 0.1667, 0.0708], ["Si", 0.1667, 0.5, 0.1134], ["Si", 0.3333, 0.8333, 0.1134], ["Si", 0.1667, 1.0, 0.1134], ["Si", 0.3333, 0.3333, 0.1134], ["Si", 0.5, 0.6667, 0.1134], ["Si", 0.5, 0.1667, 0.1134], ["Si", 0.6667, 0.5, 0.1134], ["Si", 0.8333, 0.8333, 0.1134], ["Si", 0.6667, 1.0, 0.1134], ["Si", 0.8333, 0.3333, 0.1134], ["Si", 0.0, 0.6667, 0.1134], ["Si", 0.0, 0.1667, 0.1134], ["C", 0.1667, 0.6667, 0.1277], ["C", 0.3333, 0.0, 0.1277], ["C", 0.1667, 0.1667, 0.1277], ["C", 0.3333, 0.5, 0.1277], ["C", 0.5, 0.8333, 0.1277], ["C", 0.5, 0.3333, 0.1277], ["C", 0.6667, 0.6667, 0.1277], ["C", 0.8333, 0.0, 0.1277], ["C", 0.6667, 0.1667, 0.1277], ["C", 0.8333, 0.5, 0.1277], ["C", 0.0, 0.8333, 0.1277], ["C", 0.0, 0.3333, 0.1277], ["Si", 0.1667, 0.6667, 0.1702], ["Si", 0.3333, 0.0, 0.1702], ["Si", 0.1667, 0.1667, 0.1702], ["Si", 0.3333, 0.5, 0.1702], ["Si", 0.5, 0.8333, 0.1702], ["Si", 0.5, 0.3333, 0.1702], ["Si", 0.6667, 0.6667, 0.1702], ["Si", 0.8333, 0.0, 0.1702], ["Si", 0.6667, 0.1667, 0.1702], ["Si", 0.8333, 0.5, 0.1702], ["Si", 0.0, 0.8333, 0.1702], ["Si", 0.0, 0.3333, 0.1702], ["C", 1.0, 0.5, 0.1842], ["C", 0.1667, 0.8333, 0.1842], ["C", 0.0, 0.0, 0.1842], ["C", 0.1667, 0.3333, 0.1842], ["C", 0.3333, 0.6667, 0.1842], ["C", 0.3333, 0.1667, 0.1842], ["C", 0.5, 0.5, 0.1842], ["C", 0.6667, 0.8333, 0.1842], ["C", 0.5, 1.0, 0.1842], ["C", 0.6667, 0.3333, 0.1842], ["C", 0.8333, 0.6667, 0.1842], ["C", 0.8333, 0.1667, 0.1842], ["Si", 1.0, 0.5, 0.2269], ["Si", 0.1667, 0.8333, 0.2269], ["Si", 0.0, 0.0, 0.2269], ["Si", 0.1667, 0.3333, 0.2269], ["Si", 0.3333, 0.6667, 0.2269], ["Si", 0.3333, 0.1667, 0.2269], ["Si", 0.5, 0.5, 0.2269], ["Si", 0.6667, 0.8333, 0.2269], ["Si", 0.5, 1.0, 0.2269], ["Si", 0.6667, 0.3333, 0.2269], ["Si", 0.8333, 0.6667, 0.2269], ["Si", 0.8333, 0.1667, 0.2269], ["C", 0.1667, 0.6667, 0.2411], ["C", 0.3333, 0.0, 0.2411], ["C", 0.1667, 0.1667, 0.2411], ["C", 0.3333, 0.5, 0.2411], ["C", 0.5, 0.8333, 0.2411], ["C", 0.5, 0.3333, 0.2411], ["C", 0.6667, 0.6667, 0.2411], ["C", 0.8333, 0.0, 0.2411], ["C", 0.6667, 0.1667, 0.2411], ["C", 0.8333, 0.5, 0.2411], ["C", 0.0, 0.8333, 0.2411], ["C", 0.0, 0.3333, 0.2411], ["H", 0.1667, 0.6667, 0.2652], ["H", 0.3333, 0.0, 0.2652], ["H", 0.1667, 0.1667, 0.2652], ["H", 0.3333, 0.5, 0.2652], ["H", 0.5, 0.8333, 0.2652], ["H", 0.5, 0.3333, 0.2652], ["H", 0.6667, 0.6667, 0.2652], ["H", 0.8333, 0.0, 0.2652], ["H", 0.6667, 0.1667, 0.2652], ["H", 0.8333, 0.5, 0.2652], ["H", 0.0, 0.8333, 0.2652], ["H", 0.0, 0.3333, 0.2652], ["O", 0.4134, 0.8616, 0.7852], ["O", 0.8476, 0.1504, 0.8725], ["Si", 0.4034, 0.7328, 0.7637], ["Si", 0.87, 0.5172, 0.7323], ["O", 0.7251, 0.0401, 0.7699], ["Si", 0.1603, 0.8529, 0.8401], ["O", 0.1574, 0.3603, 0.9609], ["Y", 0.08, 0.0267, 0.7973], ["O", 0.4861, 0.3582, 0.8552], ["O", 0.6233, 0.9295, 0.9115], ["O", 0.8368, 0.9503, 0.8114], ["Y", 0.0959, 0.3908, 0.7558], ["O", 0.8045, 0.401, 0.7047], ["O", 0.8248, 0.1616, 0.6532], ["O", 0.1371, 0.028, 0.7011], ["O", 0.8014, 0.1259, 0.9621], ["O", 0.9806, 0.9833, 0.6518], ["O", 0.8905, 0.238, 0.7321], ["O", 0.3866, 0.0361, 0.9113], ["Y", 0.5151, 0.0254, 0.8155], ["O", 0.3493, 0.4889, 0.8509], ["O", 0.6837, 0.5387, 0.9134], ["O", 0.1073, 0.8282, 0.8052], ["O", 0.0169, 0.5186, 0.656], ["O", 0.1147, 0.6964, 0.8542], ["Si", 0.8391, 0.8477, 0.666], ["O", 0.6661, 0.7365, 0.8735], ["Si", 0.7229, 0.1312, 0.7402], ["Si", 0.8431, 0.092, 0.797], ["Y", 0.8587, 0.7058, 0.8801], ["O", 0.17, 0.0516, 0.9237], ["O", 0.683, 0.2666, 0.8605], ["O", 0.8294, 0.6941, 0.6539], ["Si", 0.142, 0.0967, 0.7342], ["O", 0.8115, 0.8465, 0.7005], ["O", 0.9975, 0.6695, 0.7195], ["O", 0.5673, 0.8888, 0.8474], ["Y", 0.5532, 0.1577, 0.69], ["Y", 0.1747, 0.5329, 0.8675], ["O", 0.7694, 0.163, 0.8189], ["O", 0.323, 0.9884, 0.8436], ["O", 0.9862, 0.9601, 0.9653], ["Y", 0.4704, 0.5059, 0.8978], ["O", 0.5644, 0.7399, 0.7699], ["Si", 0.2331, 0.9983, 0.6772], ["Si", 0.3487, 0.1406, 0.9302], ["O", 0.3229, 0.1405, 0.6552], ["O", 0.3461, 0.679, 0.6577], ["Si", 0.0833, 0.4375, 0.9406], ["Y", 0.5042, 0.3131, 0.7583], ["Si", 0.5788, 0.8282, 0.8797], ["Y", 0.9291, 0.6017, 0.8034], ["Y", 0.5406, 0.8162, 0.6897], ["O", 0.5433, 0.6189, 0.7079], ["Y", 0.6361, 0.7177, 0.8142], ["Y", 0.9604, 0.3229, 0.6841], ["Si", 0.3783, 0.3829, 0.8289], ["O", 0.4782, 0.4659, 0.8008], ["Y", 0.6605, 0.5056, 0.687], ["O", 0.7258, 0.5343, 0.74], ["Si", 0.6305, 0.3606, 0.8401], ["O", 0.1555, 0.8517, 0.6551], ["O", 0.392, 0.2858, 0.911], ["O", 0.0098, 0.2065, 0.7906], ["O", 0.5137, 0.9935, 0.6542], ["O", 0.8894, 0.0303, 0.9181], ["O", 0.122, 0.2386, 0.8841], ["O", 0.6833, 0.8454, 0.9621], ["O", 0.0008, 0.4919, 0.9634], ["O", 0.0572, 0.9102, 0.8564], ["O", 0.9813, 0.7819, 0.9179], ["Si", 0.7472, 0.9857, 0.9397], ["O", 0.3654, 0.1724, 0.9653], ["O", 0.651, 0.331, 0.6544], ["O", 0.9663, 0.3106, 0.9184], ["O", 0.4201, 0.7003, 0.8916], ["O", 0.9653, 0.4102, 0.8439], ["O", 0.6151, 0.1954, 0.7469], ["O", 0.3338, 0.9618, 0.698], ["O", 0.6514, 0.0302, 0.711], ["O", 0.2745, 0.5786, 0.776], ["O", 0.175, 0.5618, 0.9158], ["O", 0.9278, 0.4811, 0.7639], ["O", 0.3824, 0.7567, 0.728], ["O", 0.5817, 0.2763, 0.8083], ["Si", 0.6802, 0.5122, 0.9495], ["Y", 0.2466, 0.1265, 0.8728], ["O", 0.2472, 0.2183, 0.8261], ["O", 0.7592, 0.5302, 0.8419], ["O", 0.4935, 0.9815, 0.9634], ["O", 0.172, 0.2601, 0.7278], ["O", 0.6913, 0.8374, 0.651], ["Y", 0.1845, 0.6956, 0.694], ["Si", 0.0647, 0.9028, 0.9423], ["Si", 0.966, 0.182, 0.8989], ["O", 0.6728, 0.3651, 0.9625], ["O", 0.163, 0.8502, 0.9627], ["O", 0.4934, 0.4895, 0.6539], ["O", 0.8183, 0.6491, 0.9653], ["O", 0.8039, 0.6996, 0.7916], ["Si", 0.8258, 0.256, 0.8502], ["O", 0.9912, 0.9801, 0.7516], ["O", 0.4747, 0.3162, 0.7091], ["O", 0.2639, 0.1256, 0.7607], ["Y", 0.3273, 0.4262, 0.6925], ["Y", 0.3648, 0.8252, 0.9302], ["Y", 0.7594, 0.7608, 0.7453], ["O", 0.1592, 0.3324, 0.656], ["O", 0.1566, 0.4873, 0.7096], ["O", 0.5295, 0.507, 0.9619], ["O", 0.3378, 0.6716, 0.9638]]}, "definitions": "The barrier for holes is the channel's valence edge less the insulator's, and that for electrons is the insulator's conduction edge less the channel's. By our own rule, the glass's valence edge passes over one filled level for every 20 anions, which in oxides usually puts it 0.2 to 0.7 eV under the highest, and with nitrogen can put it further. Its conduction edge passes over up to as many empty levels that are spread over fewer than ten atoms.", "run_times": ["r²SCAN and HSE06 on the channel's crystal (8 atoms): 8 s on 16 vCPUs (Intel Xeon).", "melt, quench and vibrations of the glass with PET-MAD, 6 runs (110 atoms): 1,613 to 2,934 s each on 4 vCPUs (AMD EPYC).", "r²SCAN relaxation of the glass in the DFT code, 6 runs (110 atoms): 93 to 789 s each on 16 vCPUs (AMD EPYC, Intel Xeon).", "levels of the glass in the DFT code, once with HSE06 and twice with dielectric-dependent PBE0, 6 runs (110 atoms): 239 to 396 s each on 16 vCPUs (AMD EPYC, Intel Xeon).", "melt and quench of the insulator on the channel with PET-MAD, 10 runs (279 atoms): 650 to 1,751 s each on 16 vCPUs (AMD EPYC, Intel Xeon).", "r²SCAN relaxation of the stack in the DFT code, 10 runs (375 atoms): 175 to 555 s each on 16 vCPUs (AMD EPYC, Intel Xeon)."]}